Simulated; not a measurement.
{"material": "Immm Nb₃B₄(001) on I4₁/amd Sn(110)", "family": "joints between two conductors", "design": {"substrate": "Sn", "film": "Nb3B4", "fit": 1}, "method": "One abrupt interface between two stoichiometric slabs in vacuum, at 0 K, with the film strained to the substrate. Indices are on the axes of each space group's standard setting. Each crystal was relaxed beforehand in r²SCAN+rVV10 in VASP. The learned potential PET-MAD ranked its faces and endings, and with D3 chose the arrangement, and but for magnetic metals and some other magnets set the film's thinning and inner displacements and each slab's far face, which DFT holds as they are. r²SCAN+rVV10 in our DFT code (PAW, 480 eV, dipole correction) relaxed up to 6 Å on each side of the interface, and the same atoms of each slab alone, for up to three pairs of endings. The values are those of the pair with the highest work of separation less the cost of its two cuts, which is the potential's less what the bare slabs gain in DFT.", "check_against_measurements": {"summary": "The works were compared with published values for 30 pairs. The 6 pairs of solid elements, whose values rest on estimated surface energies, were 0.27 J/m² off (root mean square), but the 24 of a metal on a carbide, nitride or boride, mostly measured as liquid drops and then raised by 28% (the median by which the solid metals' calculated surface energies exceed their liquids' measured surface tensions), were 1.3 J/m² too high on average, and their differences hardly beat predicting none (1.15 against 1.26 J/m²). The work functions of 41 faces, nearly all of elements, were 0.31 eV off, and 0.11 eV too low on average. Works between other compounds, and the distance, are unchecked. About a fifth of the library was added after this comparison: most of its magnets, ordered alloys and semimetals, every crystal of over 24 atoms, and those with Pr, Nd or a noble gas.", "properties": {"work of separation": {"bar": "missed, with an error in a change of 1.18 J/m², against a bar of 0.45 and 1.44 for predicting no change", "least_change_taken_as_resolved": "1.45 J/m²"}, "contact potential": {"bar": "missed, with an error in a change of 0.41 eV, against a bar of 0.30 and 0.82 for predicting no change", "least_change_taken_as_resolved": "0.45 eV"}}}, "warnings": ["Nothing tests how far the two crystals would react in time, or whether this interface could be grown. Other faces, endings or oxygen contents can give very different values."], "caution": "Some of these results are doubtful; see the notes after them.", "substrate": {"formula": "Sn", "space_group": "I4_1/amd", "lattice_lengths_A": [5.836, 5.836, 3.185], "face": "(110)", "cells_in_the_ending": 1, "outer_planes_before_relaxing": "Sn, Sn at 2.1 Å", "bare_work_function_eV": 4.51}, "film": {"formula": "Nb3B4", "space_group": "Immm", "lattice_lengths_A": [3.141, 3.298, 14.069], "face": "(001)", "cells_in_the_ending": 1, "outer_planes_before_relaxing": "Nb, B at 0.7 Å, B at 1.7 Å, Nb at 2.6 Å", "on_the_relaxed_bare_face": "each element's outermost atom lies at a depth of 0.0 Å for Nb and 0.7 Å for B", "note": "The lattice lengths are the unstrained crystal's, and the bare levels the strained film's.", "bare_work_function_eV": 4.01}, "fit": "5 cells of Nb₃B₄(001) on 4 of Sn(110), with [100] along [001], in 52.6 Å² and 94 atoms; the film is strained by +1.4% and +0.1% in the plane and −0.2% along its normal", "values": {"work_of_separation_J_per_m2": 3.15, "shortest_distance_across_A": 2.76, "contact_potential_eV": -0.5}, "standard_errors": {}, "definitions": {"work_of_separation_J_per_m2": "The energy to part the interface into two relaxed slabs, with the film still strained.", "shortest_distance_across_A": "The shortest distance between an atom of the substrate and one of the film.", "contact_potential_eV": "The film's work function less the substrate's, on the bare faces that join."}, "search": ["the learned potential PET-MAD, with D3's dispersion, relaxed 32 placings, and has a work of separation of 3.02 J/m² for this one", "Sn ends, before relaxing and in one cell of its face, in Sn, Sn at 2.1 Å", "Nb₃B₄ ends, before relaxing and in one cell of its face, in Nb, B at 0.7 Å, B at 1.7 Å, Nb at 2.6 Å"], "other_endings": [], "bonding": "shortest distance across 2.76 Å (B–Sn, the film's atom first); contacts within 1.17 times their covalent radii and 0.7 Å of both atoms' shortest: Nb–Sn 34.2 per nm² at 2.91–3.13 Å", "structure": {"cell_A": [[3.185, 0.0, 0.0], [0.0, 16.508, 0.0], [0.0, 0.0, 38.4]], "symbols": "Sn Sn Sn Sn Sn Sn Sn Sn Sn Sn Sn Sn Sn Sn Sn Sn Sn Sn Sn Sn Sn Sn Sn Sn Nb B B Nb B B Nb Nb B B Nb B B Nb Nb B B Nb B B Nb Nb B B Nb B B Nb Nb B B Nb B B Nb Nb B B Nb B B Nb Nb B B Nb B B Nb Nb B B Nb B B Nb Nb B B Nb B B Nb Nb B B Nb B B Nb", "substrate_atoms": 24, "positions_from_the_learned_potential_A": [[1.6, 8.26, 6.77], [0.81, 10.32, 8.76], [0.01, 8.26, 10.89], [1.48, 9.12, 14.18], [1.51, 8.54, 17.06], [3.1, 11.63, 17.55], [0.0, 12.39, 6.77], [2.4, 14.45, 8.76], [1.6, 12.39, 10.89], [0.08, 14.25, 12.94], [3.15, 11.79, 14.63], [3.09, 15.07, 17.57], [1.6, 0.01, 6.77], [0.81, 2.07, 8.76], [0.01, 0.0, 10.89], [3.0, 2.19, 12.88], [3.1, 0.01, 15.01], [3.1, 1.91, 17.5], [0.0, 4.13, 6.77], [2.4, 6.2, 8.76], [1.6, 4.13, 10.89], [1.19, 6.28, 12.99], [3.01, 4.38, 14.87], [3.09, 5.36, 17.59], [3.09, 11.81, 31.63], [1.5, 10.16, 30.93], [3.09, 10.16, 29.99], [1.5, 11.81, 29.1], [3.09, 10.16, 28.2], [1.5, 13.46, 27.24], [3.09, 11.81, 26.52], [1.5, 10.16, 24.69], [3.09, 11.81, 23.97], [1.5, 11.81, 23.01], [3.09, 13.46, 22.1], [1.5, 11.8, 21.21], [3.09, 11.8, 20.32], [1.5, 13.44, 19.51], [3.09, 8.51, 31.63], [1.5, 6.85, 30.93], [3.09, 6.86, 29.99], [1.5, 8.51, 29.1], [3.09, 6.86, 28.2], [1.5, 10.16, 27.24], [3.09, 8.51, 26.52], [1.5, 6.86, 24.69], [3.09, 8.51, 23.97], [1.5, 8.51, 23.02], [3.09, 10.16, 22.11], [1.5, 8.51, 21.22], [3.09, 8.51, 20.33], [1.5, 10.15, 19.52], [3.09, 5.21, 31.63], [1.5, 3.55, 30.93], [3.09, 3.56, 29.99], [1.5, 5.21, 29.1], [3.09, 3.56, 28.2], [1.5, 6.86, 27.24], [3.09, 5.21, 26.52], [1.5, 3.56, 24.69], [3.09, 5.21, 23.96], [1.5, 5.21, 23.01], [3.09, 6.86, 22.1], [1.5, 5.21, 21.2], [3.09, 5.22, 20.31], [1.5, 6.89, 19.51], [3.09, 1.91, 31.63], [1.5, 0.25, 30.93], [3.09, 0.25, 29.99], [1.5, 1.91, 29.1], [3.09, 0.25, 28.2], [1.5, 3.56, 27.24], [3.09, 1.91, 26.52], [1.5, 0.26, 24.69], [3.09, 1.91, 23.96], [1.5, 1.91, 23.01], [3.09, 3.56, 22.09], [1.5, 1.91, 21.2], [3.09, 1.91, 20.31], [1.5, 3.56, 19.52], [3.09, 15.11, 31.63], [1.5, 13.46, 30.93], [3.09, 13.46, 29.99], [1.5, 15.11, 29.1], [3.09, 13.46, 28.2], [1.5, 0.26, 27.24], [3.09, 15.11, 26.52], [1.5, 13.46, 24.69], [3.09, 15.11, 23.96], [1.5, 15.11, 23.01], [3.09, 0.25, 22.1], [1.5, 15.1, 21.2], [3.09, 15.1, 20.3], [1.5, 0.26, 19.55]], "relaxed_positions_A": [[1.6, 8.26, 6.77], [0.81, 10.32, 8.76], [0.01, 8.26, 10.89], [1.46, 9.09, 14.07], [1.49, 8.53, 17.01], [3.11, 11.66, 17.5], [0.0, 12.39, 6.77], [2.4, 14.45, 8.76], [1.6, 12.39, 10.89], [0.21, 14.3, 12.94], [3.16, 11.81, 14.57], [3.09, 15.07, 17.52], [1.6, 0.01, 6.77], [0.81, 2.07, 8.76], [0.01, 0.0, 10.89], [2.9, 2.18, 12.84], [3.06, 0.01, 14.95], [3.11, 1.94, 17.43], [0.0, 4.13, 6.77], [2.4, 6.2, 8.76], [1.6, 4.13, 10.89], [1.19, 6.22, 13.01], [2.98, 4.31, 14.88], [3.1, 5.41, 17.56], [3.09, 11.82, 31.66], [1.5, 10.16, 30.96], [3.09, 10.16, 30.02], [1.5, 11.82, 29.12], [3.09, 10.17, 28.22], [1.5, 13.47, 27.27], [3.1, 11.82, 26.54], [1.5, 10.17, 24.72], [3.1, 11.82, 23.98], [1.5, 11.82, 23.02], [3.1, 13.47, 22.11], [1.51, 11.81, 21.19], [3.1, 11.82, 20.31], [1.5, 13.45, 19.5], [3.09, 8.51, 31.66], [1.5, 6.86, 30.96], [3.09, 6.86, 30.02], [1.5, 8.51, 29.12], [3.09, 6.86, 28.22], [1.5, 10.17, 27.27], [3.1, 8.52, 26.54], [1.5, 6.86, 24.72], [3.1, 8.52, 23.98], [1.5, 8.52, 23.02], [3.1, 10.17, 22.11], [1.5, 8.52, 21.19], [3.1, 8.52, 20.29], [1.51, 10.16, 19.49], [3.09, 5.21, 31.66], [1.5, 3.56, 30.96], [3.09, 3.56, 30.02], [1.5, 5.21, 29.12], [3.09, 3.56, 28.22], [1.5, 6.86, 27.27], [3.1, 5.21, 26.54], [1.5, 3.56, 24.72], [3.1, 5.21, 23.98], [1.5, 5.21, 23.01], [3.1, 6.87, 22.1], [1.5, 5.21, 21.19], [3.1, 5.21, 20.31], [1.5, 6.89, 19.5], [3.09, 1.91, 31.66], [1.5, 0.26, 30.96], [3.09, 0.26, 30.02], [1.5, 1.91, 29.12], [3.09, 0.26, 28.22], [1.5, 3.56, 27.27], [3.1, 1.91, 26.54], [1.5, 0.26, 24.72], [3.1, 1.91, 23.98], [1.5, 1.91, 23.02], [3.1, 3.56, 22.11], [1.5, 1.92, 21.2], [3.1, 1.92, 20.3], [1.5, 3.56, 19.5], [3.09, 15.12, 31.66], [1.5, 13.46, 30.96], [3.09, 13.47, 30.02], [1.5, 15.12, 29.12], [3.09, 13.47, 28.22], [1.5, 0.26, 27.27], [3.1, 15.12, 26.54], [1.5, 13.47, 24.72], [3.1, 15.12, 23.98], [1.5, 15.12, 23.01], [3.1, 0.26, 22.11], [1.5, 15.11, 21.19], [3.1, 15.11, 20.3], [1.51, 0.27, 19.51]], "largest_force_eV_per_A": 0.048}, "notes_on_the_results": {"warnings": ["The joined cell has rearranged, moving an atom of Sn in Sn by 2.0 Å, and another search could end elsewhere.", "In the joined cell, through much of the slab of Sn, some distances between neighbours have changed by about 0.5 Å beyond any strain, so it may no longer have the structure that is named."]}, "run_times": ["structure search with the learned potential PET-MAD and D3 (94 atoms): 129 s on 16 vCPUs (AMD EPYC).", "r²SCAN+rVV10 relaxation of a slab in our DFT code, 3 runs (24 to 94 atoms): 29 to 160 s each on 16 vCPUs (AMD EPYC, Intel Xeon).", "r²SCAN+rVV10 single point of a slab in our DFT code, 3 runs (24 to 94 atoms): 18 to 122 s each on 16 vCPUs (AMD EPYC)."]}